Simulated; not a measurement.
{"formula": "MgNi2SbO6", "space_group": "R3", "property": "electric field gradients and quadrupole couplings", "method": {"name": "r²SCAN+U (U = 2.4 eV on Ni)", "program": "our DFT code", "known_error": "In our tests on 74 crystals, none a known magnet or with a U, 83 quadrupole couplings lay typically 10% from the measured ones, but small ones can be far off, and in four salts with nearly degenerate d orbitals Fe's Mössbauer splittings were mostly 1.6 to 3 times too large."}, "notes": ["The gradients are for atoms at rest. Vzz is the tensor's principal value of largest size. A coupling is the size of eQVzz/h, for the isotope's tabulated quadrupole moment Q (Stone, IAEA, INDC(NDS)-0833, 2021). A site's number counts its element's sites in the structure's order.", "Spin–orbit coupling is left out, which can move the gradients at and beside Sb. In our tests it moved some heavy elements' by next to nothing, and Bi's in Bi₂Se₃ by over half.", "The gradients are those of the magnetic state, whose order, uneven filling of the orbitals or slight distortion can give a site a gradient or an asymmetry that the structure's symmetry forbids. Where it makes a site's atoms differ, the largest is given. An NQR line leaves out the hyperfine field of that order, which would split it.", "The remaining notes are on the crystal's structure and ground state.", "r²SCAN+U can choose the wrong magnetic order, or give one to a crystal that really has none."], "caution": "Some of these results are doubtful; see the notes after them.", "values": {"sites": {"Mg": {"Vzz_1e21_V_per_m2": 0.56, "asymmetry": 0.0, "isotope": "25Mg", "quadrupole_coupling_size_MHz": 2.67, "highest_NQR_line_MHz": 0.802}, "Ni1": {"Vzz_1e21_V_per_m2": -0.35, "asymmetry": 0.0, "isotope": "61Ni", "quadrupole_coupling_size_MHz": 1.39, "highest_NQR_line_MHz": 0.693}, "Ni2": {"Vzz_1e21_V_per_m2": -0.01}, "Sb": {"Vzz_1e21_V_per_m2": 2.11, "asymmetry": 0.0, "Vzz_axis": "along c", "isotope": "121Sb", "quadrupole_coupling_size_MHz": 27.7, "highest_NQR_line_MHz": 8.3}, "O1": {"Vzz_1e21_V_per_m2": -9.1, "asymmetry": 0.48, "isotope": "17O", "quadrupole_coupling_size_MHz": 5.64, "highest_NQR_line_MHz": 1.62}, "O2": {"Vzz_1e21_V_per_m2": -7.94, "asymmetry": 0.37, "isotope": "17O", "quadrupole_coupling_size_MHz": 4.91, "highest_NQR_line_MHz": 1.44}}}, "structure": {"cell": {"a": 5.081, "c": 13.834}, "sites": [["Mg", "3a", 0, 0, 0], ["Ni", "3a", 0, 0, 0.2021], ["Ni", "3a", 0, 0, 0.7067], ["Sb", "3a", 0, 0, 0.5074], ["O", "9b", 0.0045, 0.3096, 0.1082], ["O", "9b", 0.0423, 0.6805, 0.2708]], "relaxed_in": "r²SCAN+U (U = 2.4 eV on Ni)", "starting_structure": "a calculated one from the Alexandria database"}, "ground_state": {"method": "r²SCAN+U", "program": "our DFT code", "energy_above_hull_meV_per_atom": 31, "magnetic_order": "ferromagnetic", "kind_of_order_is_decided_in_this_method": false}, "notes_on_the_results": {"notes": ["By Löwdin's projections, Sb's p orbital along the axis of Vzz holds 0.60 electrons, and the two across it 0.60 each on average. These counts move charge from anions to cations, so they compare only between sites with like neighbours, and to about 0.03 electron. In our tests an imbalance of under 0.2 electron followed the gradient poorly.", "The gradient at Ni1 and Ni2 is less sure than the known error says. In our repeats of gradients over 0.3 × 10²¹ V/m² that passed our other checks, our DFT code's and VASP's sizes differed by over a quarter at 17 of 48 sites of Ni and 12 of 44 of Ir, against 4% of all others.", "At Mg, Ni1, Ni2, O1 and O2, a coarser mesh of k-points may change the gradient by up to a quarter, or by 0.04 × 10²¹ V/m² where it is small.", "At Ni2 the asymmetry comes out as 0.00, and 61Ni's coupling and highest NQR line as 0.038 and 0.019 MHz. Only Vzz is given as a value, and it shows only that the gradient is near zero, since in a metal so small a one may be mostly the k-mesh's noise.", "The remaining notes are on the crystal's structure and ground state.", "The magnetic order is undecided, since the lowest states are too close to rank with confidence.", "The Ni ions lie on a symmetry axis and, by a rough count from the net moment, may have their d level partly filled, and no run started from a Jahn–Teller distortion that alternates from ion to ion. So r²SCAN+U could have missed a gap that needs such a distortion, or an order of the orbitals or charges.", "The electrons with a U may settle in several states, and this is the lowest that a search found in this cell.", "The crystal comes out as a metal with its U, which suits insulators: a U favours moments, and an order of charges or orbitals that would open a gap can be missed."]}, "run_times": {"this_property": ["Our DFT code, r²SCAN+U single point with electric field gradients, 2 runs (10 atoms, spin-polarised): 87 s (2,000 k-points) and 2.8 min (16×16×16 k-mesh) on 16 vCPUs (AMD EPYC).", "Our DFT code, r²SCAN+U single point (10 atoms, 10×10×10 k-mesh, spin-polarised): 58 s on 16 vCPUs (AMD EPYC).", "Together these used 83 vCPU-minutes."]}}